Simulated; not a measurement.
{"formula": "Ta3FeRu4", "space_group": "Pmmm", "property": "plasma frequency and Fermi velocity", "method": {"name": "r²SCAN", "program": "The DFT code and BoltzTraP2 26.3.1", "known_error": "In our tests on 28 metals, its plasma frequencies missed the measured ones by 13% in the median and were mostly too high, most of all in the magnets Fe and FeSn, at 1.7 and 2.6 times the measured."}, "notes": ["BoltzTraP2 interpolated the bands from 394 irreducible k-points. The sums over the Fermi surface are at 300 K, without spin–orbit coupling. The plasma frequency is Drude's, unscreened. All electrons are taken to have one mean free path λ, which isn't calculated. Correlations that make electrons heavier are left out.", "These are the figures of the magnetic order that is given, and can change much with that order.", "The remaining notes are on the crystal's structure and ground state.", "r²SCAN puts the magnetic metals Cr, Fe and Co too low in energy beside many of their compounds, so one that has been made can seem unstable, most of all where that element is among its competing phases.", "r²SCAN can give a metal moments that are too large, or that the real one lacks, and can choose the wrong order."], "structure": {"cell": {"a": 3.256, "b": 4.297, "c": 8.635}, "sites": [["Ta", "1a", 0, 0, 0], ["Ta", "2r", 0, 0.5, 0.2674], ["Fe", "1c", 0, 0, 0.5], ["Ru", "1f", 0.5, 0.5, 0], ["Ru", "1h", 0.5, 0.5, 0.5], ["Ru", "2s", 0.5, 0, 0.2481]], "relaxed_in": "r²SCAN", "starting_structure": "a calculated one from the Alexandria database"}, "values": {"plasma_frequency_eV": 2.81, "rms_fermi_velocity_1e5_m_per_s": 3.2, "resistivity_times_mean_free_path_1e-16_ohm_m2": 21.1, "lowest_plasma_frequency_eV": 1.82, "highest_plasma_frequency_eV": 3.89, "resistivity_times_mean_free_path_along_best_axis_1e-16_ohm_m2": 11.2, "resistivity_times_mean_free_path_along_worst_axis_1e-16_ohm_m2": 47.4}, "ground_state": {"method": "r²SCAN", "program": "dft", "energy_above_hull_meV_per_atom": 35, "magnetic_order": "antiferromagnetic"}, "notes_on_the_results": {"notes": ["The plasma frequency is 3.89 eV along a, 2.27 along c and 1.82 along b, with a root mean square of 2.81. On their own k-mesh, these sums have 0.44 states per eV and atom at the Fermi level.", "The resistivity times λ is 11.2 × 10⁻¹⁶ Ω m² along a, 31.6 along c and 47.4 along b, with a harmonic mean of 21.1."]}, "run_times": {"this_property": ["r²SCAN single point with band energies, 6 runs (16 atoms, 352 k-points, spin-polarised): from 37 s (bands at 65 k-points) to 3.1 min (bands at 320 k-points) on 16 vCPUs, summing to 7.3 min.", "BoltzTraP2, band interpolation and Boltzmann transport, 3 runs (16 atoms, 26 bands): from 5 s (165 irreducible k-points) to 6 s (394 irreducible k-points) on 4 vCPUs (AMD EPYC), summing to 17 s.", "Together these used 2.0 vCPU-hours."]}}